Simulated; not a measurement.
{"formula": "Zr7N8", "space_group": "P-1", "property": "orbital make-up of the electronic states", "method": {"name": "r²SCAN, with Löwdin's projections of the states", "program": "our DFT code", "known_error": "In our tests on 61 crystals, our DFT code and VASP agreed within 0.05 eV on a centre and 1 point on a share nine times in ten, but another choice of orbitals often changes a share by 10 to 60% of itself, and typically moves a centre by 0.1 eV, or by 0.3 for an early metal's d and 0.7 for a metal's p."}, "notes": ["Our DFT code projects the states on free atoms' orbitals, made orthogonal by Löwdin's method, and our own script averages over energy, so counts and shares are approximate.", "A shell's centre is the mean energy of the middle 80% of its filled states, over all its element's atoms, and its marks are the means around their 10% and 90% points. Its count includes its share of the bonds, so a formally empty shell has one too.", "What a shell has below the lowest energy that is counted, as in the 2s bands of N, O and F, is left out, so its count can be short.", "Energies are from the Fermi level, and states are counted down to −12 eV. A shell may have gaps between its marks, so its centre is a mean and needn't be a level. Weight in a distant band can pull a mark far out, and the centre too.", "Densities of states are of both spins, and are converged to about 5%, except beside narrow peaks and in dips. Those at the Fermi level are averaged over about 0.1 eV, so beside a steep edge they take in its tail.", "The rest of the states lies in shells that aren't named, such as most elements' outer s, or in no orbital, as between the atoms. Most metals' empty p shells aren't projected on, so their neighbours' counts and shares take in part of that weight."], "values": {"filled_shells": {"Zr 4d": {"electrons_per_atom": 2.3, "centre_eV": -4.27, "lower_mark_eV": -6.2, "upper_mark_eV": -0.7}, "N 2p": {"electrons_per_atom": 4.1, "centre_eV": -4.53, "lower_mark_eV": -6.1, "upper_mark_eV": -2.9}}, "states_at_the_fermi_level_per_eV_per_atom": 0.23, "mean_states_per_eV_per_atom_in_ranges_from_the_fermi_level": {"−1.5 to 0 eV": 0.17, "−0.3 to 0 eV": 0.22, "0 to 0.3 eV": 0.23, "0 to 1.5 eV": 0.3}, "shares_at_the_fermi_level_percent": {"Zr 4d": 77, "N 2p": 20, "the rest": 3}, "states_at_the_fermi_level_per_eV_per_atom_of_its_element": {"Zr 4d": 0.38, "N 2p": 0.084}}, "structure": {"cell": {"a": 5.576, "b": 5.594, "c": 6.462, "alpha": 89.96, "beta": 106.94, "gamma": 99.75}, "sites": [["Zr", "1a", 0, 0, 0], ["Zr", "2i", 0.0051, 0.4983, 0.2576], ["Zr", "2i", 0.4789, 0.2492, 0.8664], ["Zr", "2i", 0.4931, 0.2361, 0.3766], ["N", "2i", 0.2492, 0.3765, 0.0651], ["N", "2i", 0.2594, 0.393, 0.5634], ["N", "2i", 0.2613, 0.8646, 0.3042], ["N", "2i", 0.2634, 0.8689, 0.8275]], "relaxed_in": "r²SCAN", "starting_structure": "a calculated one from the Open Quantum Materials Database"}, "ground_state": {"method": "r²SCAN", "program": "our DFT code", "energy_above_hull_meV_per_atom": 3, "magnetic_order": "none"}, "notes_on_the_results": {"notes": ["Within 1.5 eV of the Fermi level the density of states, per eV and atom and averaged over about 0.1 eV, is highest (0.41) at +1.20 eV. Within 1.5 eV of the Fermi level it is lowest (0.073) at the lower end of that range."]}, "run_times": {"this_property": ["Our DFT code, r²SCAN single point with density of states (15 atoms, 294 k-points, 1,716-point k-mesh for the density of states): 73 s on 16 vCPUs (AMD EPYC)."]}}